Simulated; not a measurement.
{"formula": "La8InAl7O24", "space_group": "Pm-3m", "property": "electric field gradients and quadrupole couplings", "method": {"name": "r²SCAN", "program": "dft", "known_error": "In our tests on 74 crystals, 83 quadrupole couplings of various elements lay typically 10% from the measured ones, and within 25% four times in five, though small ones can be far off."}, "notes": ["The gradients are for atoms at rest. Vzz is the tensor's principal value of largest size. A coupling is the size of eQVzz/h, for the isotope's tabulated quadrupole moment Q (Stone, IAEA, INDC(NDS)-0833, 2021). A site's number counts its element's sites in the structure's order.", "Spin–orbit coupling is left out, which can move the gradients at and beside In. In our tests it moved some heavy elements' by next to nothing, and Bi's in Bi₂Se₃ by over half.", "The remaining notes are on the crystal's structure and ground state.", "The gap in r²SCAN is typically 20 to 30% too narrow, by our tests."], "values": {"sites": {"La": {"Vzz_1e21_V_per_m2": 2.65, "asymmetry": 0.0, "isotope": "139La", "quadrupole_coupling_size_MHz": 13.2, "highest_NQR_line_MHz": 2.83}, "In": {"Vzz_1e21_V_per_m2": 0.0}, "Al1": {"Vzz_1e21_V_per_m2": 0.0}, "Al2": {"Vzz_1e21_V_per_m2": 0.89, "asymmetry": 0.0, "Vzz_axis": "along ⟨100⟩ (towards a neighbouring O)", "isotope": "27Al", "quadrupole_coupling_size_MHz": 3.16, "highest_NQR_line_MHz": 0.949}, "Al3": {"Vzz_1e21_V_per_m2": -2.88, "asymmetry": 0.0, "Vzz_axis": "along ⟨100⟩ (towards a neighbouring O)", "isotope": "27Al", "quadrupole_coupling_size_MHz": 10.2, "highest_NQR_line_MHz": 3.07}, "O1": {"Vzz_1e21_V_per_m2": 1.73, "asymmetry": 0.0, "isotope": "17O", "quadrupole_coupling_size_MHz": 1.07, "highest_NQR_line_MHz": 0.321}, "O2": {"Vzz_1e21_V_per_m2": 1.71, "asymmetry": 0.0, "isotope": "17O", "quadrupole_coupling_size_MHz": 1.06, "highest_NQR_line_MHz": 0.317}, "O3": {"Vzz_1e21_V_per_m2": 1.49, "asymmetry": 0.8, "isotope": "17O", "quadrupole_coupling_size_MHz": 0.925, "highest_NQR_line_MHz": 0.253}}}, "structure": {"cell": {"a": 7.663}, "sites": [["La", "8g", 0.2528, 0.2528, 0.2528], ["In", "1a", 0, 0, 0], ["Al", "1b", 0.5, 0.5, 0.5], ["Al", "3c", 0, 0.5, 0.5], ["Al", "3d", 0.5, 0, 0], ["O", "6e", 0.2667, 0, 0], ["O", "6f", 0.2517, 0.5, 0.5], ["O", "12h", 0.2527, 0.5, 0]], "relaxed_in": "r²SCAN", "starting_structure": "a calculated one from the Materials Project"}, "ground_state": {"method": "r²SCAN", "program": "dft", "energy_above_hull_meV_per_atom": 47, "magnetic_order": "none"}, "notes_on_the_results": {"notes": ["By Löwdin's projections, Al2's p orbital along the axis of Vzz holds 0.46 electrons, and the two across it 0.46 each on average; Al3's p orbital along the axis of Vzz holds 0.47 electrons, and the two across it 0.46 each on average. These counts move charge from anions to cations, so they compare only between sites with like neighbours, and to about 0.03 electron. In our tests an imbalance of under 0.2 electron followed the gradient poorly."]}, "run_times": {"this_property": ["r²SCAN single point with electric field gradients (40 atoms, 5×5×5 k-mesh): 13 s on 16 vCPUs (AMD EPYC).", "r²SCAN single point (40 atoms, 5×5×5 k-mesh): 13 s on 16 vCPUs (AMD EPYC).", "Together these used 6.9 vCPU-minutes."]}}